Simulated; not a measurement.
{"fragment": "Ru(acac)2(CO)2", "formula": "RuC12H14O6", "covered_by": "NH*, 6 in the cell, or 3.8 a nm²", "abbreviations": {"acac": "acetylacetonate, C5H7O2"}, "face": "Ru(0001)", "about": "Part of a network of reactions for the thermal atomic layer deposition of Ru on itself. The slab was cut from the crystal at rev-vdW-DF2's lattice (a = 2.711, c = 4.276 Å), and is 6.4 Å thick, with its lowest 50% of atoms held. In rev-vdW-DF2's tests of this slab with Cl, CO and an adatom, a finer k-mesh than the energies' moved an energy of adsorption by up to 0.01 eV (0.5%), a wider cell (where the site was the same) by 0.01 eV (0.6%), and more held layers by 0.07 eV (3.3%), where the percentages are of those energies' mean size.", "method": "Plane-wave PAW DFT in our DFT code. rev-vdW-DF2 made the structures and vibrations, from starts that learned potentials proposed, and r²SCAN+rVV10, optB88-vdW and RPBE are single points on those structures. optB88-vdW is close kin to rev-vdW-DF2, so their agreement shows little. RPBE has no dispersion, so it binds large fragments too weakly, to the slab and to each other. A star marks what is adsorbed. Energies are electronic, with no zero-point energy unless they say so. PET-MAD ran with D3 dispersion. The slab is Ru100, with its lowest 50 atoms held, in a cell of 1.59 nm² by 27.5 Å, with a dipole correction. Its k-mesh is 2×2 shifted for structures and 3×3 shifted for energies, which are extrapolated from a Gaussian smearing of 0.2 eV. Each energy had a search for lower electronic states. rev-vdW-DF2's also tested for a magnet, and the other methods have spin only where it found one. In a bond or a structure the slab's atoms are marked (s) and the layer's (l), and z is from the slab's highest atom under the layer alone. Atoms count as bonded within 1.22 times the sum of their covalent radii plus 0.1 Å, and hollows of different stacking aren't told apart. Wavenumbers are with the slab held still, so by the reduced mass the stretch of a bond to one of its atoms is too low, by up to about half where that atom is much the lighter. The layer is held still too, so the stretch of a heavy atom's bond to one of its light atoms can be several times too low. The layer's copies are spectators, and whatever the equation names is added to them. Every structure has that same count, which stay whole on the slab but are arranged anew, and its energy is taken against the layer alone, as its own search arranged it, which needn't be the lowest way. What is added can squeeze the spectators into the rest of a small cell, which can cost more than on a wide face at this coverage. Only a metal atom that is added, bare or in a complex, may bond to spectators, and not if one of its ligands is their like. Any other bond to one counts as another species, and so as another step. Whether such a layer would form, or last at a process's temperature, isn't tested here.", "the_layer_alone_in_rev-vdW-DF2": {"copies_by_their_bonds": {"N to 3 Ru": 6}}, "known_errors": ["Against 9 binding energies of H, O and small molecules on Ru, Rh and Ir, derived from measurements, the mean absolute error was 0.33 eV (29% of the mean size) in rev-vdW-DF2, 0.49 (43%) in r²SCAN+rVV10, 0.33 (29%) in optB88-vdW and 0.29 (25%) in RPBE. In rev-vdW-DF2, all of them were too strong. RPBE's error is mostly that of NH₃ and two alkanes, which it binds too weakly or not at all. In rev-vdW-DF2, 7 differences between them of over 0.2 eV (0.61 on average) were 25% off, and 100% had the right sign. So rev-vdW-DF2 missed our pass mark (0.2 eV and 25%, with differences under 50% off and 85% right in sign). Trends between faces are barely tested. No measured case had a halogen, a precursor or a large ligand, or was on Mo or a compound.", "In all 26 whole reactions that were checked against tabulated enthalpies (of metal halides, carbonyls and RuO₄), all four methods put the way from the gaseous precursor to the film too far uphill, by a mean 1.6 to 1.9 eV a molecule (47% to 57% of the mean size). Their spread doesn't show this error, and how it's shared among the steps is unknown.", "That check is of clean faces. Among spectators only two values were checked, water's binding among O on Ru and CO's barrier to burning among O on Rh (with 0.44 of a layer, against the measured 0.5), and the mean absolute error was 0.18 eV (20% of the mean size) in rev-vdW-DF2, 0.33 (37%) in r²SCAN+rVV10, 0.18 (21%) in optB88-vdW and 0.27 (30%) in RPBE. These are too few for a pass.", "A lower arrangement may exist. A fragment that is no step's reactant has seldom had such a start.", "Of 161 random states and tops on covered faces, a search twice as long from another seed found one lower by over 0.1 eV for 29 (18%), by 1.12 eV at most, and only a higher one for 25. It found one for 1 of the 2 that had none.", "In 14 random cases with no spin in the narrower cells, VASP's r²SCAN+rVV10 gave the saddles' heights over their two ends within 0.008 eV of this program's on average (1.0% of their mean size), and 0.04 eV at worst."], "search": "The learned potential PET-MAD relaxed 56 starts, and then 32 changes to the lowest. The starts brought the free molecule down onto the layer or into a hole in it, or took its poses from the clean face, so a lower form may lie behind a barrier. Another learned potential relaxed the lowest again. DFT relaxed 5 of the proposed structures.", "reaction": "Ru(acac)2(CO)2(g) → Ru(acac)2(CO)2*", "its_energy_eV": {"covered": {"rev-vdW-DF2": -2.32, "r²SCAN+rVV10": -2.91, "optB88-vdW": -2.27, "RPBE": 1.19, "range": "4.10 eV, 189% of their mean size (0.64 eV without RPBE)", "signs": "differ, but only by RPBE's"}, "clean": {"rev-vdW-DF2": -2.88, "r²SCAN+rVV10": -3.7, "optB88-vdW": -2.76, "RPBE": 0.52}}, "rise_from_the_clean_face_eV": {"rev-vdW-DF2": 0.56, "r²SCAN+rVV10": 0.79, "optB88-vdW": 0.49, "RPBE": 0.67, "range": "0.30 eV, 48% of their mean size (0.30 eV without RPBE)", "signs": "agree"}, "in_rev-vdW-DF2": {"bonded": "Ru to 2 Ru; C to 1 Ru (×3); O to 1 Ru (×3); C to 3 Ru", "bonded_on_the_clean_face": "Ru to 1 Ru; O to 1 Ru (×3); C to 1 Ru (×2); H to 1 Ru; C to 2 Ru", "bonds_to_the_slab_Å": {"Ru1–Ru(s)": [2.96, 3.13], "C6–Ru(s)": [2.31], "O7–Ru(s)": [2.12], "C8–Ru(s)": [2.27], "C10–Ru(s)": [2.21], "O15–Ru(s)": [2.1], "C32–Ru(s)": [2.06, 2.11, 2.4], "O33–Ru(s)": [2.17]}, "own_bonds_Å": {"C2–C6": 1.51, "Ru1–O7": 2.12, "C6–O7": 1.38, "C6–C8": 1.43, "C8–C10": 1.47, "C10–C11": 1.52, "Ru1–O15": 2.18, "C10–O15": 1.41, "C16–C20": 1.51, "Ru1–O21": 2.09, "C20–O21": 1.28, "C20–C22": 1.4, "C22–C24": 1.4, "C24–C25": 1.51, "Ru1–O29": 2.08, "C24–O29": 1.28, "Ru1–C30": 1.83, "C30–O31": 1.16, "Ru1–C32": 2.15, "C32–O33": 1.27}, "bader_charge_e": -1.44, "bader_charges_e": {"Ru1": 1.21, "C2": 0.02, "C6": 0.45, "O7": -1.02, "C8": -0.1, "C10": 0.38, "C11": 0.03, "O15": -1.03, "C16": 0.02, "C20": 0.76, "O21": -1.09, "C22": -0.06, "C24": 0.76, "C25": 0.01, "O29": -1.07, "C30": 0.94, "O31": -1.13, "C32": 0.35, "O33": -1.06}, "work_function_eV": {"the_layer_alone": 4.18, "with_it": 3.62}, "wavenumbers_cm-1": "36 50 58 70 70 84 92 100 107 111 119 160 162 181 191 203 209 217 232 237 244 249 253 260 270 282 299 350 361 378 388 422 425 431 452 489 519 530 532 539 549 557 581 592 649 655 665 765 784 812 839 927 929 934 988 995 999 1002 1009 1017 1018 1040 1131 1184 1187 1252 1257 1275 1329 1340 1343 1346 1385 1400 1405 1415 1419 1421 1422 1428 1432 1454 1512 1552 1941 2839 2911 2925 2943 2950 2981 3003 3006 3010 3014 3044 3048 3049 3112", "to_the_nearest_spectators_Å": ["H14–H(l) 2.49", "H12–H(l) 2.73", "C32–N(l) 2.86"], "structure_Å": "Ru1 0.00 0.00 2.60; C2 1.79 3.74 2.76; H3 1.44 3.57 3.79; H4 2.80 4.19 2.78; H5 1.09 4.47 2.30; C6 1.78 2.42 2.03; O7 0.49 1.95 1.90; C8 2.97 1.62 2.05; H9 3.82 2.13 2.51; C10 3.14 0.17 1.94; C11 4.03 -0.47 2.99; H12 4.19 -1.53 2.75; H13 3.55 -0.41 3.98; H14 5.00 0.03 3.03; O15 1.93 -0.55 1.76; C16 2.01 1.08 6.34; H17 1.37 1.95 6.55; H18 2.95 1.47 5.92; H19 2.22 0.55 7.27; C20 1.33 0.20 5.32; O21 1.08 0.78 4.21; C22 1.06 -1.14 5.62; H23 1.36 -1.50 6.60; C24 0.50 -2.07 4.73; C25 0.44 -3.53 5.13; H26 -0.58 -3.91 4.95; H27 1.13 -4.10 4.49; H28 0.71 -3.69 6.17; O29 0.04 -1.84 3.56; C30 -1.60 0.58 3.27; O31 -2.59 0.99 3.72; C32 -1.16 -1.37 1.41; O33 -2.15 -1.98 1.92; Ru(s) -1.32 0.07 -0.05; Ru(s) 1.40 -0.07 -0.20; Ru(s) 2.74 2.39 -0.07; Ru(s) 0.02 2.36 -0.13; Ru(s) 4.02 0.04 -0.08; Ru(s) -2.72 -2.32 -0.14; Ru(s) 0.02 -2.33 -0.05; H(l) 6.83 -1.47 2.24; H(l) 5.33 -3.95 2.21; N(l) 0.00 -3.96 1.12"}, "run_times": ["a search for a fragment's layers with the learned potential PET-MAD (162 atoms): 2,599 s on 16 vCPUs (AMD EPYC).", "anneals by molecular dynamics, and relaxations with a learned potential, and not DFT (112 atoms): 93 s on one shared H100.", "relaxations with a learned potential, and not DFT, 2 runs (112 to 145 atoms): 1 to 3 s each on one shared H100.", "rev-vdW-DF2 relaxation of a slab in our DFT code, 9 runs (112 to 145 atoms): 84 to 3,331 s each on 16 vCPUs (AMD EPYC, Intel Xeon).", "rev-vdW-DF2 single point on a slab in our DFT code, with a search for lower electronic states, 3 runs (112 atoms): 53 to 820 s each on 16 vCPUs (AMD EPYC).", "a search for a fragment's poses with the learned potential PET-MAD (133 atoms): 1,183 s on 16 vCPUs (AMD EPYC).", "a search for a fragment's poses among spectators with the learned potential PET-MAD (145 atoms): 793 s on 16 vCPUs (AMD EPYC).", "r²SCAN+rVV10 single point on a slab in our DFT code, with a search for lower electronic states, 2 runs (112 to 145 atoms): 317 to 434 s each on 16 vCPUs (AMD EPYC).", "optB88-vdW single point on a slab in our DFT code, with a search for lower electronic states, 2 runs (112 to 145 atoms): 142 s each on 16 vCPUs (AMD EPYC).", "RPBE single point on a slab in our DFT code, with a search for lower electronic states, 2 runs (112 to 145 atoms): 80 to 295 s each on 16 vCPUs (AMD EPYC, Intel Xeon).", "a run of our DFT code that needed more memory, 2 runs (145 atoms): 398 to 441 s each on 16 vCPUs (AMD EPYC).", "rev-vdW-DF2 single point on a slab in our DFT code, with a search for lower electronic states, 2 runs (145 atoms): 535 to 587 s each on 32 vCPUs (AMD EPYC).", "rev-vdW-DF2 force constants of an adsorbate by finite differences in our DFT code, 6 runs (145 atoms): 1,196 to 5,225 s each on 16 vCPUs (AMD EPYC, Intel Xeon)."]}